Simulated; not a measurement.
{"series": "Loss of X from Zn(NMe2)X as a radical, in the gas", "what_changes": "the ligand X", "about": "These values are gathered from the members' own records, and the series may have further members that aren't given here. A pair of members is compared in the methods that have both. The methods disagree on it if two put it in opposite orders, each by more than any stated margin, and it's otherwise too close to tell if one is within that margin. Signs are counted likewise. A percentage is null where the mean size is within the margin. Agreement between methods doesn't show that they're right.", "quantities": [{"quantity": "the reaction's enthalpy at 298 K, in kJ/mol", "methods_and_checks": ["Single points, in Gaussian bases, on PBE0-D3(BJ) structures, with shared vibrational and spin–orbit terms. CCSD(T) is in a triple-zeta basis, with MP2's correction to quadruple zeta. A member may never have been made. The check that follows covers only the members that are marked as within it. On 36 measured main-group bond enthalpies (nearly all to H, halogens or alkyls, and none of them to Ga or In), ωB97M-V is off by a mean of 10 kJ/mol (3.1%), and passes the marks that were set beforehand."], "members": [{"member": "ZnH(NMe2) (X = H)", "note": "It's within the check.", "ωB97M-V": 345.5, "PBE0-D3(BJ)": 325.5, "r²SCAN-D4": 330.6, "ωB97M(2)": 344.6, "CCSD(T)": 349.6}, {"member": "ZnMe(NMe2) (X = Me)", "note": "Bonds like this one missed the check: ωB97M-V puts the first bonds of ZnEt2, CdMe2 and HgMe2 15 to 26% over their measured values, and CCSD(T) is high too.", "ωB97M-V": 320.5, "PBE0-D3(BJ)": 305.3, "r²SCAN-D4": 292.0, "ωB97M(2)": 323.6, "CCSD(T)": 327.0}, {"member": "ZnCl(NMe2) (X = Cl)", "note": "It's within the check.", "ωB97M-V": 449.3, "PBE0-D3(BJ)": 438.4, "r²SCAN-D4": 437.8, "ωB97M(2)": 446.9, "CCSD(T)": 448.9}, {"member": "Zn(NH2)(NMe2) (X = NH2, amido)", "ωB97M-V": 357.4, "PBE0-D3(BJ)": 340.6, "r²SCAN-D4": 333.1, "ωB97M(2)": 362.6, "CCSD(T)": 365.4}, {"member": "Zn(NMe2)2 (X = NMe2, dimethylamido)", "ωB97M-V": 289.2, "PBE0-D3(BJ)": 271.9, "r²SCAN-D4": 262.4, "ωB97M(2)": 299.4, "CCSD(T)": 308.7}, {"member": "Zn(NMe2)(OH) (X = OH, hydroxo)", "ωB97M-V": 418.6, "PBE0-D3(BJ)": 401.4, "r²SCAN-D4": 402.3, "ωB97M(2)": 424.7, "CCSD(T)": 429.1}, {"member": "Zn(NMe2)(OiPr) (X = OiPr, isopropoxo)", "ωB97M-V": 363.4, "PBE0-D3(BJ)": 344.0, "r²SCAN-D4": 341.8, "ωB97M(2)": 373.3, "CCSD(T)": 386.1}], "agreement": {"margin": 4.0, "all methods": {"on_each_member's_sign": {"agree": 7, "disagree": 0}, "on_each_pair's_order": {"agree": 19, "disagree": 0, "too_close_to_tell": 2}}, "PBE0-D3(BJ) against ωB97M-V": {"on_each_member's_sign": {"agree": 7, "disagree": 0}, "on_each_pair's_order": {"agree": 20, "disagree": 0, "too_close_to_tell": 1}, "mean_difference": -16.7, "mean_absolute_difference_as_percent_of_the_mean_size": 4.6, "mean_absolute_difference_in_changes_between_members_as_percent_of_their_mean_size": 5.2}, "r²SCAN-D4 against ωB97M-V": {"on_each_member's_sign": {"agree": 7, "disagree": 0}, "on_each_pair's_order": {"agree": 20, "disagree": 0, "too_close_to_tell": 1}, "mean_difference": -20.6, "mean_absolute_difference_as_percent_of_the_mean_size": 5.7, "mean_absolute_difference_in_changes_between_members_as_percent_of_their_mean_size": 11.9}, "ωB97M(2) against ωB97M-V": {"on_each_member's_sign": {"agree": 7, "disagree": 0}, "on_each_pair's_order": {"agree": 21, "disagree": 0}, "mean_difference": 4.46, "mean_absolute_difference_as_percent_of_the_mean_size": 1.5, "mean_absolute_difference_in_changes_between_members_as_percent_of_their_mean_size": 9.0}, "CCSD(T) against ωB97M-V": {"on_each_member's_sign": {"agree": 7, "disagree": 0}, "on_each_pair's_order": {"agree": 21, "disagree": 0}, "mean_difference": 10.1, "mean_absolute_difference_as_percent_of_the_mean_size": 2.8, "mean_absolute_difference_in_changes_between_members_as_percent_of_their_mean_size": 15.0}}}, {"quantity": "the length of the bond that breaks, in Å", "methods_and_checks": ["Relaxed in PBE0-D3(BJ), in the DFT code. On 33 measured gas-phase bond lengths, PBE0-D3(BJ) is off by a mean of 0.009 Å (0.5%), and passes the marks that were set beforehand."], "members": [{"member": "ZnH(NMe2) (X = H)", "PBE0-D3(BJ)": 1.502}, {"member": "ZnMe(NMe2) (X = Me)", "PBE0-D3(BJ)": 1.91}, {"member": "ZnCl(NMe2) (X = Cl)", "PBE0-D3(BJ)": 2.073}, {"member": "Zn(NH2)(NMe2) (X = NH2, amido)", "PBE0-D3(BJ)": 1.797}, {"member": "Zn(NMe2)2 (X = NMe2, dimethylamido)", "PBE0-D3(BJ)": 1.789}, {"member": "Zn(NMe2)(OH) (X = OH, hydroxo)", "PBE0-D3(BJ)": 1.759}, {"member": "Zn(NMe2)(OiPr) (X = OiPr, isopropoxo)", "PBE0-D3(BJ)": 1.762}]}]}